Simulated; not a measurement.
{"formula": "YSF", "space_group": "P6_3/mmc", "property": "band gap", "method": {"name": "HSE06, without phonons or spin–orbit coupling, but for the values that name the coupling", "program": "dft", "known_error": "In our tests on 150 semiconductors to which it gave 1 to 4 eV, HSE06 missed the measured gap by 0.3 eV on average, and was up to about 1 eV too narrow in ionic ones."}, "notes": ["The remaining notes are on the crystal's structure and ground state.", "A real form can lie above another if it is made at high pressure or temperature. DFT can also misrank two forms, as r²SCAN puts rutile above anatase, and hcp Co above bcc."], "caution": "The crystal's structure or ground state is in some doubt; see the notes after the results.", "structure": {"cell": {"a": 4.039, "c": 16.784}, "sites": [["Y", "2a", 0, 0, 0], ["Y", "2c", "1/3", "2/3", 0.25], ["S", "4f", "1/3", "2/3", 0.0861], ["F", "2b", 0, 0, 0.25], ["F", "2d", "1/3", "2/3", 0.75]], "relaxed_in": "r²SCAN", "starting_structure": "a measured one from the Crystallography Open Database"}, "values": {"band_gap_eV": 3.58, "gap_type": "indirect", "valence_top_at": "Γ", "conduction_bottom_at": "M", "least_direct_gap_eV": 4.36, "least_direct_gap_at": "M", "band_gap_with_spin_orbit_eV": 3.55}, "ground_state": {"method": "r²SCAN", "program": "dft", "energy_above_hull_meV_per_atom": 40, "band_gap_eV": 2.97, "magnetic_order": "none"}, "notes_on_the_results": {"notes": ["The gap with spin–orbit coupling is HSE06's, less the 0.03 eV that the coupling takes from the gap in r²SCAN on this structure.", "The remaining notes are on the crystal's structure and ground state.", "The crystal lies 40 meV per atom above another structure of this formula, one from the Materials Project in space group P4/nmm."]}, "run_times": {"this_property": ["HSE06 single point (12 atoms, 72 k-points): 17 s on 16 vCPUs (AMD EPYC).", "r²SCAN+SOC single point with band energies (12 atoms, 72 k-points, with a search for the band edges over many further k-points): 7 s on 16 vCPUs (AMD EPYC).", "Together these used 6.4 vCPU-minutes.", "Of these, the runs added for a study of the band edges with spin–orbit coupling (methods run: r²SCAN+SOC) used 1.9 vCPU-minutes.", "A calculation may also rest on runs that weren't added for it."]}}